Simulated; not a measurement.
{"formula": "Au5In2Ge", "space_group": "P1", "property": "Bader charges", "method": {"name": "r²SCAN, with Bader's analysis of the density", "program": "our DFT code", "known_error": "In our tests on over 100 crystals, our DFT code's and VASP's mean charges of an element differed by 0.01 e in the median, and by about 0.3 e at most, in perchlorates, where our DFT code's match a calculation with all the electrons."}, "notes": ["Sites are numbered by element in the order of the structure's list, and are given only where an element's atoms differ by 0.05 e or more.", "A Bader charge is not an oxidation state: in a salt it's usually smaller, and in an alloy it also counts how the atoms share the space.", "Our own script averages the atoms' charges, and gives any maximum of the density on a bond between two like atoms of a non-metal or metalloid to those atoms.", "Electrons between the atoms, as in an electride, count as an atom's unless the density has a maximum there.", "The values leave out spin–orbit coupling."], "caution": "The crystal's structure or ground state is in some doubt; see the notes after the results.", "structure": {"cell": {"a": 5.468, "b": 5.483, "c": 5.551, "alpha": 98.94, "beta": 100.92, "gamma": 99.83}, "sites": [["Au", "1a", 0, 0, 0], ["Au", "1a", 0.075, 0.1158, 0.5231], ["Au", "1a", 0.5067, 0.1034, 0.9427], ["Au", "1a", 0.6296, 0.7304, 0.5419], ["Au", "1a", 0.9336, 0.4709, 0.8758], ["In", "1a", 0.0894, 0.5981, 0.3987], ["In", "1a", 0.4765, 0.6109, 1.0153], ["Ge", "1a", 0.5395, 0.1747, 0.434]], "relaxed_in": "r²SCAN", "starting_structure": "a calculated one from the Alexandria database"}, "values": {"mean_charges_e": {"Au": -0.41, "In": 0.8, "Ge": 0.47}, "charges_of_unlike_sites_e": {"Au1": -0.13, "Au2": -0.43, "Au3": -0.41, "Au4": -0.61, "Au5": -0.49}, "mean_basin_volumes_Å3": {"Au": 21.0, "In": 18.1, "Ge": 16.7}}, "ground_state": {"method": "r²SCAN", "program": "our DFT code", "energy_above_hull_meV_per_atom": 67, "magnetic_order": "none"}, "notes_on_the_results": {"notes": ["The remaining notes are on the crystal's structure and ground state.", "The crystal's relaxation moved far from the starting structure."]}, "run_times": {"this_property": ["Our DFT code, r²SCAN single point with Bader charges (8 atoms, 672 k-points): 39 s on 16 vCPUs (Intel Xeon)."]}}